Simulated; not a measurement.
{"formula": "Ce6Mg23C", "space_group": "Fm-3m", "property": "optical response and colour of a metal", "method": {"name": "r²SCAN", "program": "dft", "known_error": "In our tests on 21 metals, its reflectance near 633 nm missed the measured one by 4 percentage points in the median, but by 19 to 28 in copper, TiN and AuAl₂, and in an earlier test by 38 in VN."}, "notes": ["The spectrum is that of independent particles, without local fields or spin–orbit coupling. The free electrons' damping isn't calculated, but taken as 0.1 eV. The transitions between bands are smeared by 0.1 eV, and their lifetimes, which would smooth peaks and dips, are left out.", "A reflectance is a flat surface's at normal incidence, and the colour is that of its mirror reflection in daylight. They and ε are means over polarisations. The film is free-standing and has that mean ε, and the sunlight is AM1.5G. The sphere is far smaller than the wavelength, and a value for a range is a mean over photon energy. The dip is the lowest clear local minimum from 390 to 750 nm, and its place is only rough.", "These are the figures of the magnetic order that is given, and can change much with that order. The plasma energy and colour can be far off if the moments are false. Correlation, which makes the electrons of a narrow f band heavier, is left out, so the real plasma energies are probably lower. r²SCAN misplaces the f levels of Ce, so the transitions from or to them are unreliable.", "The lowest plasmon is taken as the first energy at which ε₁ rises through zero with an ε₂ under 2, or under 5 if that zero is sharp. The strongest peak of energy loss can lie far higher. Over 8 eV ε₁ often grazes zero, so the plasmon can be many eV wide, and another zero could have counted. Its energy hasn't been tested against measurement.", "The remaining notes are on the crystal's structure and ground state.", "r²SCAN leaves the 4f electron of trivalent Ce at the Fermi level, which can make an insulator a metal. A partly filled 4f shell has several states in r²SCAN, and a calculation can end in one that is up to 0.1 eV per atom above the lowest.", "r²SCAN can give a metal moments that are too large, or that the real one lacks, and can choose the wrong order."], "caution": "The crystal's structure or ground state is in some doubt; see the notes after the results.", "values": {"unscreened_plasma_energy_of_free_electrons_eV": 1.69, "lowest_plasmon_eV": 10.99, "interband_onset_eV": null, "reflectance_percent": {"450 nm": 66, "550 nm": 62, "633 nm": 65, "650 nm": 66}, "permittivity_at_633_nm": {"ε1": -10, "ε2": 18}, "dip_in_reflectance": {"wavelength_nm": 520, "reflectance_percent": 61}, "interband_ε2": {"0.5 eV": 106, "0.75 eV": 82, "1 eV": 53, "1.25 eV": 41, "1.5 eV": 30, "2 eV": 18, "3 eV": 9.8, "5 eV": 2.7}, "plasmonic_quality_−ε1/ε2_at_633_nm": 0.56, "colour_CIELAB": {"L*": 83, "a*": 3, "b*": -3, "C*": 4}, "sunlight_absorbed_by_an_opaque_piece_percent": 32, "daylight_through_a_10_nm_film_percent": 24, "absorption_of_a_small_sphere_in_water_um2_per_um3": {"400 to 700 nm": 15, "700 to 1350 nm": 3.9}, "mean_interband_ε2_from_800_to_2500_nm": 59}, "structure": {"cell": {"a": 14.461}, "sites": [["Ce", "24e", 0.3184, 0, 0], ["Mg", "4a", 0, 0, 0], ["Mg", "24d", 0, 0.25, 0.25], ["Mg", "32f", 0.1205, 0.1205, 0.1205], ["Mg", "32f", 0.3272, 0.3272, 0.3272], ["C", "4b", 0.5, 0.5, 0.5]], "relaxed_in": "r²SCAN", "starting_structure": "a measured one from the Crystallography Open Database"}, "ground_state": {"method": "r²SCAN", "program": "dft", "energy_above_hull_meV_per_atom": 0, "magnetic_order": "ferromagnetic", "kind_of_order_is_decided_in_this_method": false}, "notes_on_the_results": {"notes": ["With the transitions between bands, the lowest plasmon lies at 10.99 eV, where the mean ε₁ rises through zero and ε₂, with the free electrons' part, is 0.27.", "The mean ε₂ of the transitions between bands is already over 1 at 0.3 eV, the lowest energy that is looked at, so no onset is given. A clear window, in which it stays under 1 just above the plasmon, is looked for only where the plasmon lies under 5 eV.", "The absorption of a small sphere of it in water has no strong, clear peak between 0.5 and 5 eV, but rises to 202 μm² per μm³ by 5 eV. The sphere's plasmon needs ε₁ near −3.5 and a small ε₂.", "The remaining notes are on the crystal's structure and ground state.", "The magnetic order is undecided, since the lowest states are too close to rank with confidence."]}, "run_times": {"this_property": ["r²SCAN single point with independent-particle optics (30 atoms, 128 k-points, 280 empty bands, k·p interpolation between the k-points, spin-polarised): 61 min on 16 vCPUs (AMD EPYC)."]}}